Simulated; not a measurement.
{"material": "amorphous SiO₂/largely crystalline HfO₂ with an oxide layer of 50% Ga and 50% Sn, at 3.6×10¹⁴ cations/cm²", "family": "thinner and thicker dipole layers between amorphous silica and largely crystalline hafnia", "design": {"dopant": "Sn", "codopant": "Ga", "share": 50, "cations": 4}, "added_cations_1e14_per_cm2": {"Ga": 1.81, "Sn": 1.81}, "method": "Learned potentials made this structure. NEP89 quenched the two films, and PET-MAD relaxed them, and then, with every mass set to 25 u, melted the middle of the stack at 5000 K, held it at 3200 K for 4.5 ps, cooled it to 1400 K in 9 ps and then to 100 K, and relaxed it. r²SCAN at 500 eV (PAW, Γ point, dipole correction) then relaxed it for up to 12 steps, towards 0.12 eV/Å. Atoms tagged 0 stayed where the potentials put them, and those tagged 2 moved as one body. The undoped stacks' and crystalline oxides' values were calculated beforehand in the DFT code, with the same PAW files. A threshold shift is the vacuum step of a blank, which is the same stack with a layer of HfO₂, less this stack's. The blank's layer has as many cations as this one. What HSE06 adds to the blank is taken from a blank with eight. No cell was tested for whether bonds still join the silica to the hafnia.", "check_against_measurements": "At this dose the method failed its check. With La, Al and Y, mean shifts from the blank were 0.165 V off, where predicting no shift gives 0.166, though the three came out in the measured order. From the stack with no layer, which wasn't the check's zero, they were 0.05 V off. The measured values were interpolated or scaled from other doses, and the other elements and quantities are unchecked at this one. No measured shift was compared for Ga. No measured shift was compared for Sn.", "limits": "There is no silicon channel, gate metal or fixed charge, and the layer was put at the interface by hand. The potentials have no explicit long-range electrostatics. PET-MAD's energies favour large dipoles more than r²SCAN's do, so it probably exaggerates differences between layers. The slab's free faces can set its gap. The melt's height is fixed by an assumed volume for each oxide, which the added thickness mostly repeats.", "note": "This is one small glass. Its step scatters from glass to glass by 0.6 to 1.2 V, depending on the layer, so only the mean of many is a prediction. A state's shares are as the DFT code divides it among the atoms, and another division would give other shares.", "zero_of_the_shifts": "The blank only adds HfO₂ to HfO₂, which should shift nothing, yet its vacuum step lies 0.21 ± 0.05 V from that of the stack with no layer, for an unknown cause. So the zero of these shifts is unsure by about that much, and those from the blank were mostly more negative than the measured ones.", "threshold_shift_of_all_cells_V": {"mean": 0.028, "standard_error": 0.079, "cells": 119, "mean_from_the_stack_with_no_layer": 0.277}, "r2SCAN": {"vacuum_step_hafnia_less_silica_eV": -1.446, "slab_gap_eV": 3.059, "highest_filled_state_shares": {"O": 0.95, "Si": 0.0, "Hf": 0.05, "Sn": 0.0, "Ga": 0.0}, "lowest_empty_state_shares": {"O": 0.55, "Si": 0.03, "Hf": 0.08, "Sn": 0.34, "Ga": 0.0}, "threshold_shift_V": -0.871, "largest_force_left_eV_per_angstrom": 0.076, "dopants": {"Ga": {"effective_coordination_number": 3.91, "oxygen_bond_angstrom": 1.861, "share_of_its_oxygens_on_Si": 0.12, "share_of_its_oxygens_on_Hf": 0.88}, "Sn": {"effective_coordination_number": 5.15, "oxygen_bond_angstrom": 2.055, "share_of_its_oxygens_on_Si": 0.18, "share_of_its_oxygens_on_Hf": 0.91}}, "Si_O_Si_bridges": 44, "oxygens_on_one_Si": 8, "O_O_bonds": 0}, "structure_from_the_learned_potentials": {"cell_angstrom": [10.5, 10.5, 28.0], "elements": "O O Si O Si O O O O O Si Si O O O O O O O Si O O Si O O O O O Si O O O O Si O Si O Si O O Si O O O Si O O O Si O Si Si Si Si Si O O O O O O O O O Si Si Si Si O Si O Si Hf O O O Hf Hf O O O O O O Hf Hf O O O O O O O O O O O O O O O Hf Hf O O Hf Hf O O Hf Hf O O O Hf O O Hf Hf Hf O Hf O O O O O Hf O O Hf Hf O Hf O O O O Hf Hf O O Hf Hf O O O Sn Sn O Ga O O O Ga", "tags": "00010011011110000011101100110101000001010110010010111111110011111000000011221221212122212111122122222211211112222122112211212112221121111212111211111111111", "positions_angstrom": [[3.497, 2.172, 6.356], [4.709, 10.22, 8.683], [0.591, 2.062, 8.718], [7.532, 2.621, 9.448], [2.102, 1.363, 6.366], [1.678, 7.81, 5.258], [0.908, 2.095, 10.303], [2.885, 3.715, 11.047], [9.574, 1.588, 8.374], [8.754, 0.418, 10.496], [6.826, 3.999, 9.831], [0.218, 5.625, 11.865], [5.463, 3.768, 10.695], [1.025, 2.388, 5.701], [9.637, 4.157, 6.449], [4.038, 8.484, 5.91], [7.383, 0.137, 8.325], [5.687, 0.768, 6.516], [4.426, 8.604, 10.863], [4.199, 4.598, 11.209], [0.029, 6.029, 10.287], [10.448, 8.305, 8.991], [4.671, 0.991, 9.678], [7.753, 4.829, 10.855], [1.365, 6.654, 7.639], [8.922, 6.267, 8.07], [8.259, 7.315, 10.424], [2.28, 7.774, 9.914], [2.509, 8.99, 6.016], [9.772, 9.119, 12.238], [2.26, 10.498, 5.491], [3.39, 0.61, 10.612], [4.19, 7.248, 8.287], [8.236, 1.189, 9.193], [9.948, 6.637, 5.723], [6.011, 10.142, 7.657], [7.526, 5.428, 6.029], [3.859, 7.452, 9.871], [5.747, 3.474, 6.431], [4.762, 6.441, 14.772], [4.978, 2.168, 6.97], [9.285, 6.058, 12.545], [0.499, 4.045, 12.016], [4.911, 2.234, 8.614], [9.001, 5.64, 6.578], [6.636, 6.553, 12.574], [5.216, 6.1, 6.391], [1.629, 1.094, 7.915], [1.554, 2.895, 11.551], [0.963, 3.523, 8.078], [5.706, 5.704, 13.611], [9.52, 7.0, 9.407], [6.097, 0.561, 12.289], [3.64, 9.836, 11.652], [7.948, 6.239, 11.629], [4.158, 6.002, 10.464], [4.4, 5.042, 12.796], [9.631, 4.782, 16.98], [6.573, 4.87, 8.484], [2.074, 9.091, 7.569], [7.336, 10.057, 12.497], [5.923, 0.929, 10.705], [0.418, 10.1, 14.695], [4.707, 10.362, 12.766], [8.866, 10.441, 12.029], [6.244, 4.941, 6.877], [4.938, 7.596, 6.919], [1.471, 7.997, 8.564], [6.199, 8.6, 7.191], [1.042, 6.544, 6.04], [1.518, 5.007, 5.756], [0.704, 3.779, 6.476], [9.785, 9.189, 18.616], [6.312, 2.692, 17.064], [6.316, 6.565, 20.927], [9.816, 4.042, 20.737], [4.594, 1.366, 17.297], [8.066, 5.45, 21.219], [8.062, 9.329, 22.672], [6.596, 5.535, 17.008], [6.316, 4.041, 20.735], [7.821, 8.172, 18.001], [2.816, 6.565, 20.928], [8.249, 2.735, 18.673], [4.565, 5.451, 21.219], [1.064, 0.202, 21.204], [8.069, 6.89, 22.739], [1.037, 2.536, 18.242], [9.815, 1.322, 20.919], [2.396, 4.129, 14.625], [6.282, 0.095, 16.985], [6.604, 4.582, 14.299], [1.395, 6.45, 12.678], [4.563, 9.33, 22.676], [4.566, 6.889, 22.742], [1.19, 5.019, 19.072], [6.313, 9.293, 20.723], [4.564, 4.076, 22.688], [9.816, 6.568, 20.917], [4.564, 1.634, 22.733], [9.816, 9.296, 20.721], [6.316, 8.04, 22.309], [6.185, 9.287, 18.589], [0.685, 2.015, 15.553], [2.816, 9.291, 20.722], [6.491, 4.128, 18.587], [7.917, 1.229, 17.402], [8.008, 10.446, 19.085], [1.088, 9.042, 17.256], [1.064, 5.45, 21.218], [9.816, 8.038, 22.304], [1.066, 4.076, 22.69], [1.065, 1.634, 22.735], [3.991, 2.994, 18.24], [2.816, 8.039, 22.31], [2.815, 1.317, 20.917], [9.712, 7.18, 15.795], [4.668, 6.31, 17.159], [9.816, 2.784, 22.317], [6.315, 2.783, 22.315], [4.72, 0.233, 19.006], [0.804, 8.716, 13.417], [8.064, 4.076, 22.691], [8.101, 5.284, 19.094], [2.814, 4.041, 20.734], [4.814, 5.369, 18.942], [1.818, 7.648, 14.885], [4.564, 0.201, 21.203], [1.061, 6.889, 22.739], [6.315, 1.317, 20.921], [6.475, 2.715, 14.841], [0.942, 7.178, 16.77], [8.065, 1.634, 22.737], [1.067, 0.632, 17.195], [0.768, 0.074, 19.125], [4.562, 2.23, 15.22], [10.187, 7.234, 18.392], [1.064, 9.329, 22.675], [9.997, 3.853, 18.625], [8.065, 0.204, 21.204], [6.351, 1.918, 13.092], [2.753, 6.041, 16.61], [2.515, 2.226, 14.684], [2.815, 2.783, 22.313], [2.895, 0.82, 16.397], [1.995, 1.965, 12.8], [8.234, 1.785, 15.42], [2.738, 5.991, 14.332], [8.517, 6.432, 17.27], [2.309, 9.386, 12.387], [2.447, 3.639, 18.903], [9.569, 0.166, 17.058], [4.872, 8.085, 17.743], [9.396, 1.215, 12.869], [9.841, 1.127, 14.606]]}, "structure_after_r2SCAN": {"cell_angstrom": [10.5, 10.5, 28.0], "elements": "O O Si O Si O O O O O Si Si O O O O O O O Si O O Si O O O O O Si O O O O Si O Si O Si O O Si O O O Si O O O Si O Si Si Si Si Si O O O O O O O O O Si Si Si Si O Si O Si Hf O O O Hf Hf O O O O O O Hf Hf O O O O O O O O O O O O O O O Hf Hf O O Hf Hf O O Hf Hf O O O Hf O O Hf Hf Hf O Hf O O O O O Hf O O Hf Hf O Hf O O O O Hf Hf O O Hf Hf O O O Sn Sn O Ga O O O Ga", "tags": "00010011011110000011101100110101000001010110010010111111110011111000000011221221212122212111122122222211211112222122112211212112221121111212111211111111111", "positions_angstrom": [[3.497, 2.172, 6.356], [4.709, 10.22, 8.683], [0.591, 2.062, 8.718], [7.539, 2.624, 9.472], [2.102, 1.363, 6.366], [1.678, 7.81, 5.258], [0.897, 2.129, 10.302], [2.847, 3.813, 10.991], [9.574, 1.588, 8.374], [8.75, 0.398, 10.483], [6.818, 4.001, 9.834], [0.193, 5.669, 11.896], [5.441, 3.768, 10.676], [1.025, 2.388, 5.701], [9.637, 4.157, 6.449], [4.038, 8.484, 5.91], [7.383, 0.137, 8.325], [5.687, 0.768, 6.516], [4.407, 8.641, 10.868], [4.197, 4.635, 11.177], [0.024, 6.054, 10.312], [10.448, 8.305, 8.991], [4.67, 0.993, 9.671], [7.724, 4.851, 10.861], [1.365, 6.654, 7.639], [8.922, 6.267, 8.07], [8.262, 7.339, 10.403], [2.278, 7.765, 9.912], [2.509, 8.99, 6.016], [9.746, 9.14, 12.269], [2.26, 10.498, 5.491], [3.382, 0.644, 10.601], [4.19, 7.248, 8.287], [8.236, 1.189, 9.193], [9.948, 6.637, 5.723], [6.011, 10.142, 7.657], [7.526, 5.428, 6.029], [3.862, 7.483, 9.866], [5.747, 3.474, 6.431], [4.764, 6.576, 14.679], [4.978, 2.168, 6.97], [9.246, 6.076, 12.555], [0.481, 4.087, 12.032], [4.911, 2.234, 8.614], [9.001, 5.64, 6.578], [6.612, 6.655, 12.502], [5.216, 6.1, 6.391], [1.629, 1.094, 7.915], [1.546, 2.968, 11.521], [0.963, 3.523, 8.078], [5.69, 5.804, 13.536], [9.525, 7.005, 9.401], [6.086, 0.591, 12.282], [3.619, 9.876, 11.649], [7.936, 6.276, 11.604], [4.216, 6.047, 10.455], [4.408, 5.075, 12.762], [9.666, 5.024, 16.849], [6.573, 4.87, 8.484], [2.074, 9.091, 7.569], [7.329, 10.099, 12.514], [5.921, 0.924, 10.694], [0.487, 10.268, 14.668], [4.69, 10.405, 12.767], [8.857, 10.463, 12.026], [6.244, 4.941, 6.877], [4.938, 7.596, 6.919], [1.471, 7.997, 8.564], [6.199, 8.6, 7.191], [1.042, 6.544, 6.04], [1.518, 5.007, 5.756], [0.704, 3.779, 6.476], [9.817, 9.41, 18.515], [6.349, 2.909, 16.973], [6.356, 6.808, 20.81], [9.856, 4.285, 20.62], [4.626, 1.584, 17.206], [8.105, 5.692, 21.102], [8.101, 9.571, 22.556], [6.654, 5.77, 16.879], [6.355, 4.283, 20.618], [7.858, 8.423, 17.818], [2.855, 6.807, 20.812], [8.314, 2.978, 18.55], [4.604, 5.693, 21.102], [1.104, 0.445, 21.088], [8.108, 7.132, 22.622], [1.056, 2.786, 18.136], [9.854, 1.564, 20.802], [2.428, 4.256, 14.588], [6.328, 0.323, 16.878], [6.622, 4.71, 14.229], [1.348, 6.504, 12.735], [4.602, 9.572, 22.56], [4.605, 7.132, 22.625], [1.234, 5.3, 18.934], [6.352, 9.536, 20.607], [4.603, 4.318, 22.571], [9.855, 6.81, 20.8], [4.603, 1.877, 22.617], [9.855, 9.538, 20.605], [6.356, 8.282, 22.193], [6.223, 9.516, 18.47], [0.716, 2.199, 15.469], [2.855, 9.533, 20.606], [6.562, 4.366, 18.471], [7.961, 1.452, 17.307], [8.044, 10.673, 18.972], [1.13, 9.228, 17.224], [1.104, 5.693, 21.101], [9.855, 8.28, 22.187], [1.106, 4.319, 22.573], [1.104, 1.876, 22.619], [3.994, 3.202, 18.125], [2.855, 8.282, 22.193], [2.854, 1.559, 20.801], [9.844, 7.419, 15.672], [4.731, 6.527, 17.056], [9.855, 3.026, 22.2], [6.354, 3.025, 22.199], [4.776, 0.457, 18.904], [0.784, 8.807, 13.456], [8.103, 4.318, 22.575], [8.147, 5.533, 18.97], [2.853, 4.283, 20.617], [4.873, 5.578, 18.82], [1.92, 7.816, 14.879], [4.603, 0.443, 21.086], [1.1, 7.131, 22.622], [6.354, 1.56, 20.804], [6.511, 2.846, 14.747], [1.018, 7.354, 16.769], [8.104, 1.876, 22.621], [1.096, 0.835, 17.11], [0.793, 0.32, 19.024], [4.602, 2.385, 15.136], [10.162, 7.444, 18.296], [1.103, 9.571, 22.559], [10.038, 4.12, 18.51], [8.104, 0.446, 21.087], [6.353, 1.974, 13.041], [2.807, 6.179, 16.566], [2.559, 2.358, 14.624], [2.854, 3.025, 22.196], [2.93, 0.994, 16.336], [2.04, 2.048, 12.758], [8.288, 1.988, 15.333], [2.736, 6.117, 14.332], [8.557, 6.679, 17.097], [2.282, 9.419, 12.369], [2.477, 3.897, 18.777], [9.606, 0.37, 16.95], [4.909, 8.299, 17.648], [9.408, 1.257, 12.818], [9.884, 1.278, 14.543]]}, "run_times": ["melt and quench of 2 cells with the learned potential PET-MAD, 64 runs (155 atoms): 1,915 to 4,981 s each on 4 vCPUs (AMD EPYC, Intel Xeon).", "r²SCAN relaxation, 128 runs (155 atoms): 108 to 999 s each on 16 vCPUs (AMD EPYC, Intel Xeon).", "HSE06 single point, 4 runs (155 atoms): 549 to 798 s each on 16 vCPUs (AMD EPYC, Intel Xeon)."]}